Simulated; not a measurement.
{"formula": "LiLa2Pt4Si3", "space_group": "P-4m2", "property": "optical response and colour of a metal", "method": {"name": "r²SCAN", "program": "dft", "known_error": "In our tests on 21 metals, its reflectance near 633 nm missed the measured one by 4 percentage points in the median, but by 19 to 28 in copper, TiN and AuAl₂, and in an earlier test by 38 in VN."}, "notes": ["The spectrum is that of independent particles, without local fields or spin–orbit coupling. The free electrons' damping isn't calculated, but taken as 0.1 eV. The transitions between bands are smeared by 0.1 eV, and their lifetimes, which would smooth peaks and dips, are left out.", "A reflectance is a flat surface's at normal incidence, and the colour is that of its mirror reflection in daylight. They and ε are means over polarisations. The film is free-standing and has that mean ε, and the sunlight is AM1.5G. The sphere is far smaller than the wavelength, and a value for a range is a mean over photon energy.", "r²SCAN misplaces the f levels of La, so the transitions from or to them are unreliable.", "The lowest plasmon is taken as the first energy at which ε₁ rises through zero with an ε₂ under 2, or under 5 if that zero is sharp. The strongest peak of energy loss can lie far higher. Over 8 eV ε₁ often grazes zero, so the plasmon can be many eV wide, and another zero could have counted. Its energy hasn't been tested against measurement."], "structure": {"cell": {"a": 4.276, "c": 9.966}, "sites": [["Li", "1a", 0, 0, 0], ["La", "2g", 0, 0.5, 0.2436], ["Pt", "1c", 0.5, 0.5, 0.5], ["Pt", "1d", 0, 0, 0.5], ["Pt", "2g", 0, 0.5, 0.8711], ["Si", "1b", 0.5, 0.5, 0], ["Si", "2g", 0, 0.5, 0.6288]], "relaxed_in": "r²SCAN", "starting_structure": "a calculated one from the Alexandria database"}, "values": {"unscreened_plasma_energy_of_free_electrons_eV": 3.91, "least_unscreened_plasma_energy_over_polarisations_eV": 2.42, "polarisation_of_plasmon_and_onset": "across c", "lowest_plasmon_eV": 15.4, "interband_onset_eV": null, "reflectance_percent": {"450 nm": 39, "550 nm": 45, "633 nm": 49, "650 nm": 48}, "permittivity_at_633_nm": {"ε1": -0.96, "ε2": 14}, "interband_ε2": {"0.5 eV": 55, "0.75 eV": 49, "1 eV": 28, "1.25 eV": 19, "1.5 eV": 20, "2 eV": 14, "3 eV": 9.3, "5 eV": 8.5}, "plasmonic_quality_−ε1/ε2_at_633_nm": 0.07, "colour_CIELAB": {"L*": 74, "a*": 1, "b*": 8, "C*": 9}, "sunlight_absorbed_by_an_opaque_piece_percent": 45, "daylight_through_a_10_nm_film_percent": 38, "width_of_hyperbolic_range_eV": 0.0, "absorption_of_a_small_sphere_in_water_um2_per_um3": {"400 to 700 nm": 20, "700 to 1350 nm": 7.7}, "mean_interband_ε2_from_800_to_2500_nm": 32}, "ground_state": {"method": "r²SCAN", "program": "dft", "energy_above_hull_meV_per_atom": 0, "magnetic_order": "none"}, "notes_on_the_results": {"notes": ["The free electrons' plasma energy is 3.91 eV (4.5 across c and 2.4 along c). The plasmon is given for light polarised across c, where the crystal conducts best. That polarisation's ε₁ first rises through zero at 1.79 eV, but with an ε₂ of 10 that is too damped to count as a plasmon. The lowest zero that is sharp, or has little loss, is the plasmon at 15.40 eV.", "Up to 8 eV, the mean ε₂ of the transitions between bands has a local peak of 11 at 4.2 eV. For light polarised across c, the ε₂ of the transitions between bands is already over 1 at 0.3 eV, the lowest energy that is looked at, so no onset is given. A clear window, in which it stays under 1 just above the plasmon, is looked for only where the plasmon lies under 5 eV.", "At 633 nm, by axis, ε is 2.6 + 12i across c and −8.0 + 17i along c. Depending on the polarisation, it reflects 42% across c and 62% along c, a contrast of 20 points.", "The absorption of a small sphere of it in water has no strong, clear peak between 0.5 and 5 eV, but rises to 52 μm² per μm³ by 5 eV. The sphere's plasmon needs ε₁ near −3.5 and a small ε₂.", "From 1.79 eV to 2.82 eV, ε₁ is negative for one polarisation and positive for another, and that is the widest of several such stretches. But to count as hyperbolic it has to be larger in size than ε₂ in both, and no such range is 0.05 eV wide. Within that stretch it comes nearest at 2.28 eV, where ε is 3.5 + 10i across c and −5.9 + 9.6i along c."]}, "run_times": {"this_property": ["r²SCAN single point with independent-particle optics (10 atoms, 294 k-points, 147-point k-mesh for the optics, 156 bands, k·p interpolation between the k-points): 2.3 min on 4 vCPUs (Intel Xeon)."]}}